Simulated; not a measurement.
{"formula": "Y3CuGeSe7", "space_group": "P6_3", "property": "point defect", "of": {"defect": "N on Se's site", "site": ["Se", "6c", 0.0938, 0.5724, 0.7456]}, "method": {"name": "HSE06 supercell at one k-point, with the atoms held where r²SCAN left them after a search in PBEsol, and corrected for its size", "program": "VASP 6.6.1, with our DFT code for the band gap and the permittivities, and pydefect 0.10.1 for the correction", "known_error": "Only two deep acceptors' levels were checked, which were 0.06 and 0.13 eV deeper than measured; it binds localised holes less deeply than our study in r²SCAN, by up to 2 eV in the widest gaps."}, "notes": ["Only the nearest neighbours are listed, so longer bonds may be left out.", "The remaining notes are on the crystal's structure and ground state.", "r²SCAN puts Cu's and Ag's filled d levels too high, so such a compound's gap is typically 0.6 to 1.1 eV too narrow, and can close."], "caution": "Some of these results are doubtful; see the notes after them.", "values": {"host_band_gap_eV": 2.06, "stable_charges": null, "transition_levels": [{"charges": "+3/0", "above_valence_band_eV": null, "below_conduction_band_eV": null}, {"charges": "0/-1", "above_valence_band_eV": 0.11, "below_conduction_band_eV": 1.96}]}, "structure": {"cell": {"a": 10.267, "c": 6.18}, "sites": [["Y", "6c", 0.1406, 0.3573, 0], ["Cu", "2a", 0, 0, 0.4282], ["Ge", "2b", "1/3", "2/3", 0.5832], ["Se", "2b", "1/3", "2/3", 0.2038], ["Se", "6c", 0.0938, 0.5724, 0.7456], ["Se", "6c", 0.1064, 0.2615, 0.4491]], "relaxed_in": "r²SCAN", "starting_structure": "a calculated one from the Materials Project"}, "ground_state": {"method": "r²SCAN", "program": "our DFT code", "energy_above_hull_meV_per_atom": 9, "magnetic_order": "none"}, "notes_on_the_results": {"notes": ["Charges from +3 to −1 were calculated, in a supercell of 48 atoms whose images lie 10.3 Å apart. There, at one mean-value k-point, away from Γ, VASP relaxed 19 defect structures with PBEsol, and then, with r²SCAN, the best at each charge that the defect held. A relaxation stops, often at its first step in the second functional, once it is predicted to gain under 4 meV more in the first or 8 meV in the second, and that gain is counted. One that runs out of steps may have up to 50 meV left. The size correction (after Kumagai and Oba) uses a static permittivity of 16.2 to 16.9 by axis. Of three sites it is on the one that is lowest at a charge of −1, by 0.07 and 0.20 eV in PBEsol. Its other charges were started only there, and on another site its levels may differ.", "VASP then ran HSE06 on four of the defect's structures and on the perfect cell, with the atoms held. Those are the states that were stable in r²SCAN or might become so, and the hybrid hasn't tested any other charge. The valence-band top is the perfect cell's highest level, moved by r²SCAN's step from its k-point to the true top, and the gap of 2.1 eV is HSE06's by our DFT code.", "As the Fermi level rises through the gap, the defect's charge seems to go from +3 to 0, then −1. (+3/0) isn't settled: at a charge of +2, its electron might trap itself in so polar a crystal, and no distortion that would trap it was calculated. The charge of 0 may not be stable at all, since the state at a charge of +1 may lie lower. (0/−1) lies 0.11 eV above the valence-band top and 1.96 eV below the conduction-band bottom.", "Counting from the valence-band top, the study from r²SCAN's energies, in the same gap, has (0/−1) at 0.30 eV. That study's energy at a charge of 0 isn't plain r²SCAN's, whose self-interaction tends to spread a carrier. The trapped hole's energy is taken from its orbital, as calculated in the same structure without that carrier.", "At a charge of −1, it has 1 Ge at 1.86 Å and 3 Y at 2.21 to 2.82 Å, where Se had 1 Ge at 2.37 Å and 3 Y at 2.94 to 3.22 Å, and lies 0.4 Å off the site, and one Y atom has moved 1.3 Å towards the defect's site. At a charge of 0, with one unpaired electron and 63% of the atoms' spin on one Cu and two Se, it has 1 Ge at 1.83 Å and 2 Y at 2.25 Å, where Se had 1 Ge at 2.37 Å and 3 Y at 2.94 to 3.22 Å (of which 1 Y is now 3.96 Å away), and lies 0.6 Å off the site. At a charge of +3, it has 2 Se at 1.98 to 2.01 Å and 2 Y at 2.43 Å, where Se had 1 Ge at 2.37 Å and 3 Y at 2.94 to 3.22 Å (of which 1 Y is now 4.84 Å away and 1 Ge is now 4.29 Å away), and lies 1.9 Å off the site, and one Ge atom has moved 1.1 Å away from the defect's site.", "These further numbers aren't settled. Another state at a charge of 0 isn't counted, since a carrier has a wide orbital, which in so small a cell gains too much by exchange with itself. If it is counted, then by HSE06's own states, at +3, 0 and −1, (+3/0) lies 0.07 eV above the valence-band top, and (0/−1) lies 0.18 eV above the valence-band top. The energy of so spread a hole depends on the cell. At its one k-point, the perfect crystal's highest filled level lies 0.17 eV below the valence-band top, and the hole gains up to 0.12 eV by exchange with itself.", "No starting structure put a second hole into the first one's distortion, so a state with two may lie lower than any here, which would deepen its level or add one."]}, "run_times": {"this_property": ["Our DFT code, r²SCAN single point (24 atoms, 36 k-points): 33 s on 4 vCPUs (AMD EPYC).", "Our DFT code, HSE06 single point with band energies (24 atoms, 45 k-points, bands at 2 k-points): 3.8 min on 32 vCPUs (AMD EPYC).", "Our DFT code, r²SCAN single point with band energies (24 atoms, 45 k-points, bands at 4 k-points): 33 s on 4 vCPUs (AMD EPYC).", "Our DFT code, r²SCAN DFPT Γ-point phonons, permittivity and Born charges with their ground state (24 atoms, 45 k-points, further k-points of its own for the field's response): 3.3 min on 16 vCPUs (AMD EPYC).", "pydefect, finite-size charge corrections, 32 runs: 2 to 3 s each on 4 vCPUs, summing to 67 s.", "Its runs, timed or not, include those on the perfect crystal, and the semilocal search for the defect's structures."]}}